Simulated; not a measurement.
{"formula": "LiNb3O8", "space_group": "Cmcm", "property": "point defect", "of": {"defect": "N on O's site", "site": ["O", "4c", 0, 0.788, 0.25]}, "method": {"name": "HSE06 supercell at one k-point, with the atoms held where r²SCAN left them after a search in PBEsol, and corrected for its size", "program": "VASP 6.6.1, with our DFT code for the band gap and the permittivities, and pydefect 0.10.1 for the correction"}, "notes": ["Each charge's spin was chosen at a k-point that splits degenerate levels, and in PBEsol unless another came close there, so a higher one may be the true one. Only the nearest neighbours are listed, so longer bonds may be left out.", "In such a compound of Nb, HSE06's gap may be too wide as well as too narrow, and the levels' depths err with it.", "The remaining notes are on the crystal's structure and ground state.", "In a wide-gap oxide of Ti, V, Nb, Ta, Mo or W, the gap in r²SCAN is typically 0 to 15% below the measured edge of absorption, by our tests."], "structure": {"cell": {"a": 3.804, "b": 20.675, "c": 8.832}, "sites": [["Li", "4c", 0, 0.0139, 0.25], ["Nb", "4c", 0, 0.2596, 0.25], ["Nb", "8f", 0, 0.1274, 0.5562], ["O", "4c", 0, 0.788, 0.25], ["O", "4c", 0, 0.9208, 0.25], ["O", "8f", 0, 0.0645, 0.0746], ["O", "8f", 0, 0.2039, 0.0919], ["O", "8f", 0, 0.3469, 0.0909]], "relaxed_in": "r²SCAN", "starting_structure": "a guess, made by putting other elements into another crystal's structure, and relaxing or resizing it with learned potentials"}, "values": {"host_band_gap_eV": 4.15, "stable_charges": [1, 0, -1], "transition_levels": [{"charges": "+1/0", "above_valence_band_eV": 1.0, "below_conduction_band_eV": 3.15}, {"charges": "0/-1", "above_valence_band_eV": 1.46, "below_conduction_band_eV": 2.69}]}, "ground_state": {"method": "r²SCAN", "program": "our DFT code", "energy_above_hull_meV_per_atom": 36, "magnetic_order": "none"}, "notes_on_the_results": {"notes": ["Charges from +1 to −1 were calculated, in a supercell of 72 atoms whose images lie 9.6 Å apart. There, at one mean-value k-point, away from Γ, VASP relaxed twelve defect structures with PBEsol, and then, with r²SCAN, the best at each charge that the defect held. A relaxation stops, often at its first step in the second functional, once it is predicted to gain under 4 meV more in the first or 8 meV in the second, and that gain is counted. One that runs out of steps may have up to 50 meV left. The size correction (after Kumagai and Oba) uses a static permittivity of 7 to 22 by axis. Of three sites it is on the one that is lowest at a charge of −1, by 0.57 and 1.13 eV in PBEsol. Its other charges were started only there, and on another site its levels may differ. Of the five sites that O has, only three were calculated.", "VASP then ran HSE06 on three of the defect's structures and on the perfect cell, with the atoms held. Those are the states that were stable in r²SCAN or might become so, and the hybrid hasn't tested any other charge. The valence-band top is the perfect cell's highest level, moved by r²SCAN's step from its k-point to the true top, and the gap of 4.1 eV is HSE06's by our DFT code.", "As the Fermi level rises through the gap, the defect's charge goes from +1 to 0, then −1. (+1/0) lies 1.00 eV above the valence-band top and 3.15 eV below the conduction-band bottom. (0/−1) lies 1.46 eV above the valence-band top and 2.69 eV below the conduction-band bottom.", "Counting from the valence-band top, the study from r²SCAN's energies, in the same gap, has (+1/0) at 1.08 eV; (0/−1) at 1.56 eV.", "At a charge of −1, it has 2 Nb at 1.95 Å, where O had 2 Nb at 1.99 Å. At a charge of 0, with one unpaired electron and 54% of the atoms' spin on one N, it has 2 Nb at 2.02 Å, where O had 2 Nb at 1.99 Å. At a charge of +1, with two unpaired electrons and 56% of the atoms' spin on one N, it has 2 Nb at 2.08 Å, where O had 2 Nb at 1.99 Å.", "The remaining notes are on the crystal's structure and ground state.", "The crystal lies 36 meV per atom above another structure of this formula, a measured one (COD 9015591) in space group P2_1/c."], "on_the_method": {"known_error": "Only two deep acceptors' levels were checked, which were 0.06 and 0.13 eV deeper than measured."}}, "run_times": {"this_property": ["Our DFT code, r²SCAN single point (24 atoms, 36 k-points): 11 s on 4 vCPUs (AMD EPYC).", "Our DFT code, HSE06 single point with band energies (24 atoms, 36 k-points, bands at 1 k-point): 84 s on 16 vCPUs (AMD EPYC).", "Our DFT code, r²SCAN single point with band energies (24 atoms, 80 k-points, bands at 4 k-points): 22 s on 4 vCPUs (AMD EPYC).", "Our DFT code, r²SCAN DFPT Γ-point phonons, permittivity and Born charges with their ground state (24 atoms, 36 k-points, further k-points of its own for the field's response): 49 s on 16 vCPUs (AMD EPYC).", "pydefect, finite-size charge corrections, 14 runs: 2 to 3 s each on 4 vCPUs, summing to 33 s.", "Its runs, timed or not, include those on the perfect crystal, and the semilocal search for the defect's structures."]}}